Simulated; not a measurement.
{"formula": "CsBr", "space_group": "Pm-3m", "property": "relaxed structure and ground state", "method": {"name": "RPBE", "program": "dft", "in_general": "The crystal is relaxed with density functional theory in a plane-wave PAW code, using RPBE, a GGA functional, with spin. DFT starts from a learned potential's guess (PET-MAD or PET-OMat) where that lies near the starting structure, and from the starting structure too where the guess goes far. A few collinear magnetic orders are tried wherever a moment survives, and the relaxation keeps the starting symmetry unless such an order lowers it. All this is at 0 K, for perfectly ordered crystals, without zero-point energy, spin–orbit coupling, a Hubbard U or long-range dispersion forces."}, "structure": {"cell": {"a": 4.578}, "sites": [["Cs", "1a", 0, 0, 0], ["Br", "1b", 0.5, 0.5, 0.5]], "relaxed_in": "RPBE", "starting_structure": "a measured one from the Crystallography Open Database", "before_relaxation": {"space_group": "Pm-3m", "cell": {"a": 4.286}, "sites": [["Cs", "1a", 0, 0, 0], ["Br", "1b", 0.5, 0.5, 0.5]]}}, "values": {"volume_Å3_per_atom": 47.99, "density_g_per_cm3": 3.68, "formation_energy_eV_per_atom": -1.729, "band_gap_eV": 4.14, "least_direct_gap_eV": 4.19, "magnetic_order": "none"}, "measured": ["Measured at an unlisted temperature: a = 4.286 Å (Wyckoff, Crystal Structures, volume 1, 1963; COD 9008788). That cell is probably in the old kX units, and so may be 0.2% too short. The relaxed volume is 21.9% larger."], "notes_on_the_results": {"notes": ["Relaxed CsBr: space group Pm-3m, 2 atoms in the primitive cell, 47.99 Å³ per atom, 3.68 g/cm³", "Neighbours: Cs has 8 Br at 3.97 Å [CsBr₈ cube]. Br has 8 Cs at 3.97 Å.", "Formation energy: −1.729 eV per atom, from bcc Cs (space group Im-3m) and solid Br₂ (space group Cmce).", "Magnetism: no moments survive from a start with parallel spins.", "Band gap (RPBE): 4.14 eV, indirect, from M to Γ. The least direct gap is 4.19 eV, at Γ."]}, "run_times": {"this_calculation": ["The learned potential PET-MAD, first guess at the structure, which DFT may not use (2 atoms): 14 s on 4 vCPUs (Intel Xeon).", "RPBE single point (2 atoms, 108 k-points, spin-polarised): 1 s on 4 vCPUs (Intel Xeon).", "RPBE relaxation, 2 runs (2 atoms): 2 s (500 k-points, 2 steps) and 3 s (108 k-points, 7 steps) on 4 vCPUs (Intel Xeon).", "RPBE single point with band energies, 2 runs (2 atoms, 5×5×5 k-mesh): 1 s (bands at 51 k-points) and 1 s (bands at 20 k-points) on 4 vCPUs (Intel Xeon).", "Together these used 88 vCPU-seconds."]}}